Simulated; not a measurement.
{"material": "amorphous SiO₂/largely crystalline HfO₂ with an oxide layer of 50% Ba and 50% Po", "family": "dipole layers between amorphous silica and largely crystalline hafnia", "design": {"dopant": "Ba", "codopant": "Po", "share": 50}, "added_cations_1e14_per_cm2": {"Ba": 3.63, "Po": 3.63}, "method": "Learned potentials made this structure. NEP89 quenched the two films, and PET-MAD relaxed them, and then, with every mass set to 25 u, melted the middle of the stack at 5000 K, held it at 3200 K for 4.5 ps, cooled it to 1400 K in 9 ps and then to 100 K, and relaxed it. r²SCAN at 500 eV (PAW, Γ point, dipole correction) then relaxed it for up to 12 steps, towards 0.12 eV/Å. Atoms tagged 0 stayed where the potentials put them, and those tagged 2 moved as one body. The undoped stacks' and crystalline oxides' values were calculated beforehand in the DFT code, with the same PAW files. A threshold shift is the vacuum step of a blank, which is the same stack with a layer of HfO₂, less this stack's.", "check_against_measurements": "This method missed its check: for six elements, differences between mean shifts were 0.32 V off, where 0.25 was allowed and predicting no change gives 0.44. That supports a large change's direction, and not its size. The other quantities are unchecked. No measured shift was compared for Ba. No measured shift was compared for Po.", "limits": "There is no silicon channel, gate metal or fixed charge, and the layer was put at the interface by hand. The potentials have no explicit long-range electrostatics. PET-MAD's energies favour large dipoles more than r²SCAN's do, so it probably exaggerates differences between layers. The slab's free faces can set its gap. The melt's height is fixed by an assumed volume for each oxide, which the added thickness mostly repeats.", "note": "This is one small glass. Its step scatters from glass to glass by 0.6 to 1.2 V, depending on the layer, so only the mean of many is a prediction. A state's shares are as the DFT code divides it among the atoms, and another division would give other shares.", "zero_of_the_shifts": "The blank only adds HfO₂ to HfO₂, which should shift nothing, yet its vacuum step lies 0.26 ± 0.05 V from that of the stack with no layer, for an unknown cause. So the zero of these shifts is unsure by about that much, and those from the blank were mostly more negative than the measured ones.", "threshold_shift_of_all_cells_V": {"mean": -1.152, "standard_error": 0.073, "cells": 127, "mean_from_the_stack_with_no_layer": -0.888}, "r2SCAN": {"vacuum_step_hafnia_less_silica_eV": -1.785, "slab_gap_eV": 3.958, "highest_filled_state_shares": {"O": 0.88, "Si": 0.03, "Hf": 0.01, "Ba": 0.01, "Po": 0.07}, "lowest_empty_state_shares": {"O": 0.4, "Si": 0.0, "Hf": 0.6, "Ba": 0.0, "Po": 0.0}, "threshold_shift_V": -0.601, "largest_force_left_eV_per_angstrom": 0.077, "dopants": {"Ba": {"effective_coordination_number": 6.29, "oxygen_bond_angstrom": 2.712, "share_of_its_oxygens_on_Si": 0.68, "share_of_its_oxygens_on_Hf": 0.44}, "Po": {"effective_coordination_number": 3.92, "oxygen_bond_angstrom": 2.096, "share_of_its_oxygens_on_Si": 0.69, "share_of_its_oxygens_on_Hf": 0.31}}, "Si_O_Si_bridges": 38, "oxygens_on_one_Si": 20, "O_O_bonds": 0}, "structure_from_the_learned_potentials": {"cell_angstrom": [10.5, 10.5, 30.0], "elements": "O Si Si Si O O O Si O O O Si Si O Si O Si Si Si O Si O O Si O O O Si Si O O O O O Si O O Si O O Si O O O O Si O O Si O O O O Si O Si O O O Si Si O O Si O O O O O O O O Hf O O Hf O O O O Hf O O Hf Hf O Hf O O O Hf O Hf O O O O O Hf O Hf O O O Hf O O Hf O O Hf Hf O O Hf O O O O Hf Hf O O O O Hf O Hf O O Hf O O O Hf O O O Hf O Hf O O Hf O Ba O O Ba Po O O Po Ba O O O Po O Ba O Po O O", "tags": "11100011111001000110111001011001110001011000001100101011000001110010000121212211121221122211111221212111221211112122221122111122221211222222112111111111111111111111", "positions_angstrom": [[5.704, 8.686, 16.748], [3.556, 4.291, 11.636], [6.442, 7.281, 9.438], [1.159, 3.825, 6.204], [6.919, 7.622, 6.22], [6.469, 1.469, 6.442], [10.434, 4.106, 10.091], [9.549, 3.592, 11.35], [9.067, 8.105, 13.791], [7.573, 0.337, 11.471], [4.251, 10.358, 11.417], [8.874, 3.632, 6.53], [10.361, 4.846, 8.705], [4.274, 5.654, 12.19], [3.841, 4.795, 6.008], [1.033, 4.197, 7.791], [7.846, 0.888, 7.119], [8.264, 1.144, 10.215], [4.16, 9.217, 10.24], [4.77, 3.497, 5.609], [7.743, 0.566, 13.101], [9.82, 0.835, 10.183], [0.545, 4.186, 14.524], [8.081, 8.376, 7.104], [1.217, 0.791, 8.441], [7.423, 2.081, 13.589], [1.856, 8.238, 7.622], [3.873, 2.219, 13.749], [0.558, 10.484, 9.67], [8.982, 2.022, 6.823], [10.392, 9.069, 9.074], [3.795, 8.03, 13.645], [5.529, 8.434, 10.111], [5.802, 6.39, 14.176], [2.26, 1.358, 7.339], [3.602, 4.779, 7.607], [3.718, 9.927, 8.832], [8.47, 5.304, 16.985], [2.317, 4.683, 5.416], [9.045, 4.873, 12.128], [1.201, 3.504, 13.232], [7.567, 8.204, 8.663], [1.594, 2.268, 6.19], [10.159, 4.002, 5.578], [4.715, 6.122, 5.687], [6.066, 3.047, 6.492], [7.11, 6.349, 10.515], [8.273, 2.722, 10.707], [0.318, 7.854, 8.098], [0.245, 6.421, 8.871], [1.428, 10.284, 10.967], [8.157, 9.908, 6.563], [7.766, 1.908, 16.315], [4.162, 3.597, 8.55], [0.036, 2.735, 12.342], [4.282, 6.491, 13.652], [7.372, 3.883, 5.968], [3.384, 2.216, 8.151], [7.768, 0.681, 8.705], [3.17, 9.232, 7.455], [5.41, 7.195, 6.696], [3.921, 4.084, 10.069], [0.676, 9.492, 15.081], [9.669, 9.412, 14.586], [5.585, 6.609, 8.212], [2.811, 0.039, 6.562], [2.261, 2.414, 13.836], [9.612, 7.793, 6.977], [8.996, 4.578, 7.852], [4.389, 8.449, 6.765], [5.712, 3.369, 8.064], [3.035, 8.235, 10.937], [4.043, 10.357, 24.155], [8.675, 9.398, 15.93], [5.515, 10.358, 22.77], [2.73, 10.443, 20.327], [2.75, 8.614, 24.528], [8.036, 6.856, 22.576], [0.117, 2.149, 16.852], [1.528, 6.46, 18.922], [0.464, 1.68, 18.724], [8.039, 3.357, 22.577], [1.731, 3.417, 18.879], [4.043, 3.357, 24.158], [6.627, 5.11, 23.062], [4.473, 5.288, 17.284], [0.284, 4.87, 19.311], [5.51, 6.858, 22.768], [10.444, 1.607, 24.578], [10.444, 8.608, 24.581], [5.614, 1.284, 19.039], [9.627, 3.077, 19.461], [7.83, 3.54, 20.244], [7.172, 1.582, 20.799], [1.571, 5.021, 21.007], [2.79, 10.358, 22.57], [5.191, 8.606, 24.584], [2.009, 8.604, 20.849], [9.295, 3.357, 24.159], [4.024, 4.916, 20.23], [1.377, 5.112, 23.056], [1.515, 1.599, 20.878], [4.085, 0.642, 14.053], [9.262, 5.314, 20.51], [1.38, 1.609, 23.055], [0.259, 6.861, 22.765], [6.908, 6.948, 18.894], [6.63, 1.607, 23.063], [2.382, 7.455, 16.518], [9.682, 0.36, 19.343], [5.786, 8.6, 18.722], [8.064, 6.923, 20.528], [5.515, 3.358, 22.771], [6.726, 5.175, 20.91], [1.379, 8.61, 23.054], [0.264, 10.359, 22.765], [10.442, 5.109, 24.581], [5.188, 5.109, 24.584], [6.785, 8.618, 20.952], [2.902, 3.312, 20.514], [9.293, 6.858, 24.158], [8.041, 10.351, 22.578], [4.414, 7.218, 19.339], [7.004, 10.262, 18.874], [8.036, 6.797, 16.517], [8.259, 10.165, 20.447], [2.788, 3.36, 22.574], [9.298, 10.355, 24.157], [8.002, 5.11, 24.532], [8.004, 1.61, 24.533], [6.141, 1.393, 15.384], [2.748, 5.114, 24.527], [4.049, 1.691, 20.316], [4.423, 9.964, 19.341], [6.629, 8.608, 23.061], [2.784, 6.867, 22.572], [0.263, 3.36, 22.766], [2.752, 1.611, 24.527], [4.04, 6.86, 24.156], [5.192, 1.607, 24.584], [2.801, 6.731, 20.384], [1.828, 0.146, 18.555], [8.002, 8.607, 24.534], [5.577, 5.306, 18.904], [9.291, 8.391, 20.142], [10.486, 8.398, 17.694], [9.267, 0.189, 13.586], [4.948, 2.898, 14.768], [3.098, 9.848, 16.185], [9.437, 2.622, 15.261], [6.706, 10.277, 14.106], [7.575, 4.669, 18.191], [2.604, 5.522, 16.45], [6.688, 4.432, 12.736], [3.288, 5.529, 14.531], [5.146, 1.145, 17.125], [8.475, 4.403, 15.631], [2.72, 9.567, 12.534], [2.009, 4.379, 12.089], [9.293, 7.293, 11.39], [9.976, 5.512, 17.58], [7.093, 8.098, 15.204], [4.252, 2.968, 12.315], [5.998, 3.247, 19.233]]}, "structure_after_r2SCAN": {"cell_angstrom": [10.5, 10.5, 30.0], "elements": "O Si Si Si O O O Si O O O Si Si O Si O Si Si Si O Si O O Si O O O Si Si O O O O O Si O O Si O O Si O O O O Si O O Si O O O O Si O Si O O O Si Si O O Si O O O O O O O O Hf O O Hf O O O O Hf O O Hf Hf O Hf O O O Hf O Hf O O O O O Hf O Hf O O O Hf O O Hf O O Hf Hf O O Hf O O O O Hf Hf O O O O Hf O Hf O O Hf O O O Hf O O O Hf O Hf O O Hf O Ba O O Ba Po O O Po Ba O O O Po O Ba O Po O O", "tags": "11100011111001000110111001011001110001011000001100101011000001110010000121212211121221122211111221212111221211112122221122111122221211222222112111111111111111111111", "positions_angstrom": [[5.417, 8.48, 16.538], [3.423, 4.305, 11.596], [6.438, 7.28, 9.433], [1.159, 3.825, 6.204], [6.919, 7.622, 6.22], [6.469, 1.469, 6.442], [10.348, 4.139, 10.111], [9.451, 3.559, 11.338], [8.832, 8.07, 13.574], [7.486, 0.247, 11.381], [4.26, 10.366, 11.403], [8.874, 3.632, 6.53], [10.361, 4.846, 8.705], [4.122, 5.687, 12.112], [3.841, 4.795, 6.008], [1.033, 4.197, 7.791], [7.846, 0.888, 7.119], [8.231, 1.11, 10.204], [4.16, 9.216, 10.236], [4.77, 3.497, 5.609], [7.526, 0.464, 13.008], [9.792, 0.837, 10.185], [0.398, 4.21, 14.484], [8.081, 8.376, 7.104], [1.217, 0.791, 8.441], [7.165, 1.978, 13.462], [1.856, 8.238, 7.622], [3.726, 2.272, 13.735], [0.534, 10.492, 9.66], [8.982, 2.022, 6.823], [10.392, 9.069, 9.074], [3.589, 8.017, 13.629], [5.523, 8.422, 10.12], [5.614, 6.397, 14.108], [2.26, 1.358, 7.339], [3.602, 4.779, 7.607], [3.718, 9.927, 8.832], [8.145, 5.093, 16.775], [2.317, 4.683, 5.416], [8.931, 4.8, 12.162], [1.062, 3.518, 13.215], [7.567, 8.204, 8.663], [1.594, 2.268, 6.19], [10.159, 4.002, 5.578], [4.715, 6.122, 5.687], [6.066, 3.047, 6.492], [7.085, 6.326, 10.506], [8.196, 2.681, 10.695], [0.318, 7.854, 8.098], [0.245, 6.421, 8.871], [1.391, 10.314, 10.976], [8.157, 9.908, 6.563], [7.572, 1.649, 16.138], [4.162, 3.597, 8.55], [-0.066, 2.694, 12.323], [4.083, 6.479, 13.592], [7.372, 3.883, 5.968], [3.384, 2.216, 8.151], [7.768, 0.681, 8.705], [3.17, 9.232, 7.455], [5.41, 7.195, 6.696], [3.864, 4.08, 10.056], [0.569, 9.351, 14.712], [9.509, 9.299, 14.418], [5.585, 6.609, 8.212], [2.811, 0.039, 6.562], [2.121, 2.428, 13.835], [9.612, 7.793, 6.977], [8.996, 4.578, 7.852], [4.389, 8.449, 6.765], [5.712, 3.369, 8.064], [2.998, 8.258, 10.903], [3.654, 10.086, 23.916], [8.602, 9.221, 15.805], [5.127, 10.087, 22.531], [2.371, 10.176, 20.098], [2.362, 8.343, 24.288], [7.647, 6.585, 22.337], [-0.165, 1.881, 16.619], [1.213, 6.144, 18.678], [0.108, 1.406, 18.5], [7.65, 3.086, 22.338], [1.378, 3.138, 18.648], [3.654, 3.086, 23.919], [6.238, 4.839, 22.823], [4.077, 5.056, 17.095], [-0.072, 4.583, 19.088], [5.122, 6.587, 22.529], [10.055, 1.336, 24.339], [10.055, 8.337, 24.342], [5.277, 1.026, 18.873], [9.269, 2.799, 19.237], [7.474, 3.291, 20.004], [6.809, 1.315, 20.555], [1.195, 4.742, 20.774], [2.401, 10.087, 22.331], [4.802, 8.335, 24.344], [1.639, 8.333, 20.59], [8.906, 3.086, 23.92], [3.659, 4.643, 20.006], [0.988, 4.841, 22.817], [1.145, 1.326, 20.638], [3.978, 0.688, 14.004], [8.894, 5.047, 20.271], [0.992, 1.338, 22.816], [-0.13, 6.59, 22.526], [6.549, 6.69, 18.653], [6.242, 1.336, 22.824], [2.063, 7.291, 16.375], [9.322, 0.076, 19.101], [5.428, 8.339, 18.516], [7.688, 6.65, 20.294], [5.126, 3.087, 22.532], [6.356, 4.918, 20.677], [0.991, 8.339, 22.815], [-0.125, 10.088, 22.526], [10.053, 4.838, 24.342], [4.8, 4.838, 24.345], [6.404, 8.35, 20.707], [2.542, 3.045, 20.284], [8.904, 6.587, 23.919], [7.652, 10.08, 22.339], [4.067, 6.965, 19.159], [6.652, 9.991, 18.658], [7.773, 6.609, 16.334], [7.904, 9.894, 20.215], [2.399, 3.089, 22.335], [8.909, 10.084, 23.918], [7.613, 4.839, 24.293], [7.615, 1.339, 24.294], [5.868, 1.273, 15.239], [2.359, 4.843, 24.288], [3.692, 1.426, 20.119], [4.05, 9.719, 19.08], [6.24, 8.337, 22.822], [2.395, 6.596, 22.333], [-0.126, 3.089, 22.527], [2.363, 1.34, 24.288], [3.651, 6.588, 23.917], [4.803, 1.336, 24.345], [2.445, 6.454, 20.158], [1.473, -0.123, 18.33], [7.613, 8.336, 24.295], [5.214, 5.047, 18.675], [8.923, 8.12, 19.944], [10.236, 8.181, 17.584], [9.05, 0.17, 13.559], [4.799, 2.918, 14.768], [2.856, 9.663, 16.052], [9.141, 2.451, 15.086], [6.492, 10.135, 13.972], [7.242, 4.434, 17.97], [2.236, 5.363, 16.241], [6.554, 4.434, 12.683], [3.089, 5.476, 14.407], [4.866, 0.953, 16.945], [8.11, 4.203, 15.414], [2.683, 9.61, 12.472], [1.872, 4.361, 12.039], [9.324, 7.155, 11.318], [9.669, 5.212, 17.345], [6.904, 7.987, 15.073], [4.111, 2.996, 12.305], [5.645, 2.996, 19.002]]}, "run_times": ["melt and quench of 2 cells with the learned potential PET-MAD, 64 runs (164 atoms): 2,503 to 6,316 s each on 4 vCPUs (AMD EPYC, Intel Xeon).", "r²SCAN relaxation, 127 runs (164 atoms): 469 to 2,619 s each on 16 vCPUs (AMD EPYC, Intel Xeon).", "HSE06 single point, 4 runs (164 atoms): 750 to 1,124 s each on 16 vCPUs (AMD EPYC, Intel Xeon)."]}